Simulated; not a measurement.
{"formula": "K3Lu(PO4)2", "space_group": "P2_1/m", "property": "effective masses", "method": {"name": "r²SCAN without spin–orbit coupling or phonons, as the bare bands' conductivity masses, averaged over each edge's carriers at 300 K", "program": "The DFT code and BoltzTraP2 26.3.1", "known_error": "We have no test on bands as narrow as its holes', whose masses depend strongly on the functional, and whose real carriers often hop as small polarons, while in our tests the electrons' masses of 12 semiconductors were 8% off HSE06's."}, "notes": ["A carrier's mass is the harmonic mean over directions.", "The distance to the next band is the least at one k-point, among the states within 0.1 eV of the edge.", "A density-of-states mass gives the effective density of states at 300 K, and can lie under the conductivity mass where a band isn't parabolic.", "r²SCAN puts lutetium's filled 4f level too high, so it may form the valence top here or mix into it, where a real crystal's doesn't.", "Values are capped at 50 mₑ. A heavier mass is only rough, and the interpolation's noise can make it far too light.", "Coordinates of k are in the reciprocal axes of the conventional cell.", "The remaining notes are on the crystal's structure and ground state.", "The gap in r²SCAN is typically 20 to 30% too narrow, by our tests."], "structure": {"cell": {"a": 7.679, "b": 5.605, "c": 9.391, "beta": 92.07}, "sites": [["K", "2e", 0.0012, 0.25, 0.2048], ["K", "2e", 0.2801, 0.25, 0.9223], ["K", "2e", 0.8128, 0.25, 0.5775], ["Lu", "2e", 0.5246, 0.25, 0.2657], ["P", "2e", 0.2825, 0.25, 0.571], ["P", "2e", 0.7275, 0.25, 0.9021], ["O", "2e", 0.1232, 0.25, 0.4705], ["O", "2e", 0.4482, 0.25, 0.4835], ["O", "2e", 0.6645, 0.25, 0.0571], ["O", "2e", 0.9257, 0.25, 0.8994], ["O", "4f", 0.2828, 0.0262, 0.6693], ["O", "4f", 0.3454, 0.5241, 0.1749]], "relaxed_in": "r²SCAN", "starting_structure": "a calculated one from the Materials Project"}, "values": {"electron_mass_mₑ": 0.5, "electron_masses_by_direction_mₑ": {"at 2° from [101]": 0.51, "across that direction": 0.5}, "electron_density_of_states_mass_mₑ": 0.49, "effective_density_of_conduction_states_at_300_K_per_cm3": 8.7e+18, "conduction_bottom_at": "Γ", "distance_to_the_next_conduction_band_eV": 0.77, "hole_mass_mₑ": 16, "hole_masses_by_direction_mₑ": {"along a": 8.5, "along b": 15, "along c": "over 50"}, "hole_density_of_states_mass_mₑ": 13, "effective_density_of_valence_states_at_300_K_per_cm3": 1.2e+21, "valence_top_at": "zone-boundary point k = (0, 0, 0.5)", "distance_to_the_next_valence_band_eV": 0.0}, "ground_state": {"method": "r²SCAN", "program": "dft", "energy_above_hull_meV_per_atom": 0, "magnetic_order": "none"}, "notes_on_the_results": {"notes": ["The valence band comes within 0.02 eV of its top at Γ too.", "Holes, whose edge lies at the zone-boundary point k = (0, 0, 0.5): 8.52 mₑ along a, 14.8 along b and 220 along c, with a harmonic mean of 15.8. Their band comes within 0.02 eV of that edge at Γ, where the gap counts as direct. Their density-of-states mass, with all bands and valleys, is 13.0 mₑ. At the edge's own wavevector, the next band lies 0.04 eV lower. Among the states within 0.1 eV of the edge, that vertical distance falls to zero."]}, "run_times": {"this_property": ["r²SCAN single point with band energies, 5 runs (28 atoms, 24 k-points): from 17 s (bands at 46 k-points) to 49 s (bands at 320 k-points) on 16 vCPUs (AMD EPYC), summing to 2.4 min.", "BoltzTraP2, band interpolation and Boltzmann transport (28 atoms, 10 bands, 356 irreducible k-points): 7 s on 4 vCPUs (AMD EPYC).", "Together these used 39 vCPU-minutes."]}}